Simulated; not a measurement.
{"formula": "Sc4RhAu3", "space_group": "Pmmm", "property": "electric field gradients and quadrupole couplings", "method": {"name": "r²SCAN", "program": "dft", "known_error": "These runs use's own PAW data, which differ from the ground state's."}, "notes": ["The gradients are for atoms at rest. Vzz is the tensor's principal value of largest size. A coupling is the size of eQVzz/h, for the isotope's tabulated quadrupole moment Q (Stone, IAEA, INDC(NDS)-0833, 2021). A site's number counts its element's sites in the structure's order.", "Spin–orbit coupling is left out, which can move the gradients at and beside Au. In our tests it moved some heavy elements' by next to nothing, and Bi's in Bi₂Se₃ by over half."], "caution": "Some of these results are doubtful; see the notes after them.", "structure": {"cell": {"a": 3.344, "b": 4.744, "c": 9.431}, "sites": [["Sc", "1a", 0, 0, 0], ["Sc", "1c", 0, 0, 0.5], ["Sc", "2r", 0, 0.5, 0.2379], ["Rh", "1f", 0.5, 0.5, 0], ["Au", "1h", 0.5, 0.5, 0.5], ["Au", "2s", 0.5, 0, 0.2466]], "relaxed_in": "r²SCAN", "starting_structure": "a calculated one from the Alexandria database"}, "values": {"sites": {"Sc1": {"Vzz_1e21_V_per_m2": 0.66, "asymmetry": 0.49, "isotope": "45Sc", "quadrupole_coupling_size_MHz": 3.5, "highest_NQR_line_MHz": 0.732}, "Sc2": {"Vzz_1e21_V_per_m2": 0.25, "asymmetry": 0.49, "isotope": "45Sc", "quadrupole_coupling_size_MHz": 1.35, "highest_NQR_line_MHz": 0.282}, "Sc3": {"Vzz_1e21_V_per_m2": null}, "Rh": {"Vzz_1e21_V_per_m2": 2.41, "asymmetry": 0.63}, "Au1": {"Vzz_1e21_V_per_m2": -1.79, "asymmetry": 0.14, "Vzz_axis": "along a", "isotope": "197Au", "quadrupole_coupling_size_MHz": 23.7, "highest_NQR_line_MHz": 11.9}, "Au2": {"Vzz_1e21_V_per_m2": 1.69, "asymmetry": 0.25, "Vzz_axis": "along a", "isotope": "197Au", "quadrupole_coupling_size_MHz": 22.3, "highest_NQR_line_MHz": 11.3}}}, "ground_state": {"method": "r²SCAN", "program": "dft", "energy_above_hull_meV_per_atom": 29, "magnetic_order": "none"}, "notes_on_the_results": {"notes": ["In 10²¹ V/m², Vzz comes out as +0.07 (asymmetry 0.59) at Sc3. That isn't given as a value, since it changes much with the k-points.", "At Au1, a coarser mesh of k-points changes the gradient by 13%.", "At Au2, a coarser mesh of k-points changes the gradient by 11%.", "By Löwdin's projections in the DFT code, Au1's d orbitals hold 9.61 electrons, and dxy + dx²−y² − (dxz + dyz)/2 − dz² is 0.00, with z along the axis of Vzz; Au2's d orbitals hold 9.59 electrons, and dxy + dx²−y² − (dxz + dyz)/2 − dz² is 0.00, with z along the axis of Vzz. These counts move charge from anions to cations, so they compare only between sites with like neighbours, and to about 0.03 electron. A positive imbalance makes Vzz more positive, but uneven p orbitals, which aren't counted, often outweigh it.", "The gradient at Au1 and Au2 is less sure than the known error says. Those of linear gold(I) were 11 to 38% too small, and those of square-planar gold(III) up to 1.9 mm/s off, most of all where the measured one is near zero.", "At Sc1, Sc2 and Rh, a coarser mesh of k-points may change the gradient by up to a quarter, or by 0.04 × 10²¹ V/m² where it is small."]}, "run_times": {"this_property": ["r²SCAN single point with electric field gradients (8 atoms, 2,448 k-points): 2.4 min on 4 vCPUs (Intel Xeon).", "r²SCAN single point with electric field gradients on a coarser k-mesh as a check (8 atoms, 1,260 k-points): 39 s on 4 vCPUs (Intel Xeon).", "r²SCAN single point (8 atoms, 576 k-points): 33 s on 4 vCPUs (AMD EPYC).", "Together these used 15 vCPU-minutes."]}}